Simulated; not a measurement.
{"material": "amorphous Si₆₅Mg₃₅ oxide", "nominal_atomic_percent": {"Mg": 13.21, "O": 62.26, "Si": 24.53}, "how_its_cells_were_made": "The learned potential PET-MAD-S 1.6 cooled 6 melts of about 98 atoms (starting temperature 3400 to 4100 K) at 75 to 90 K/ps, with its pressure corrected to DFT's, to 45% of their starting temperature, and then to 300 K in a few ps. VASP, in r²SCAN+rVV10 without spin, then relaxed each glass's atoms and volume at 0 K. Springs kept the hot anions from pairing. So fast a quench leaves more disorder than a real glass has, and the composition may really crystallise or unmix.", "cell": "Number 1 of 6. One cell's values scatter about the glass's.", "atoms_in_the_cell": {"Mg": 13, "O": 61, "Si": 24}, "structure": {"method": "A learned potential's quench, last relaxed in r²SCAN+rVV10 by our DFT code.", "cubic_cell_side_angstrom": 10.698, "positions_angstrom": {"Mg": [[6.29, 9.92, 3.79], [4.16, 2.1, 10.22], [2.65, 1.26, 7.13], [2.84, 9.45, 3.28], [9.54, 5.37, 3.88], [4.97, 6.05, 10.16], [8.22, 10.16, 1.43], [8.84, 2.4, 3.21], [8.01, 10.6, 6.43], [4.72, 9.34, 0.96], [7.45, 0.74, 9.12], [4.23, 4.29, 7.59], [0.72, 0.62, 5.0]], "O": [[3.88, 3.83, 4.42], [5.68, 6.7, 5.34], [5.91, 4.25, 6.01], [8.42, 6.84, 4.16], [7.27, 9.15, 5.39], [5.17, 2.6, 1.55], [0.19, 2.12, 8.92], [8.5, 3.51, 7.3], [1.02, 0.18, 7.13], [4.31, 2.44, 7.25], [9.11, 0.33, 8.06], [5.94, 9.13, 8.15], [4.91, 5.29, 1.27], [2.88, 6.37, 10.49], [6.1, 1.46, 10.3], [0.44, 1.78, 0.86], [8.04, 9.22, 3.06], [2.1, 2.11, 5.37], [4.61, 8.91, 4.09], [3.72, 0.08, 0.23], [5.41, 5.82, 7.95], [1.25, 9.93, 10.0], [2.13, 5.89, 2.14], [9.82, 8.79, 5.25], [10.32, 1.99, 6.36], [8.96, 6.08, 0.5], [0.6, 6.95, 4.01], [3.36, 8.24, 1.77], [3.97, 8.12, 6.55], [6.27, 3.96, 3.37], [7.56, 7.32, 9.25], [5.51, 1.85, 5.02], [5.81, 10.64, 1.97], [10.47, 5.11, 6.53], [4.36, 0.0, 6.61], [1.58, 9.36, 4.78], [10.34, 1.08, 3.31], [1.87, 0.09, 2.38], [9.4, 3.5, 10.47], [10.22, 10.07, 1.18], [5.42, 7.97, 10.47], [9.48, 5.73, 8.73], [7.84, 5.97, 6.72], [8.15, 1.43, 5.2], [1.29, 4.0, 10.54], [7.79, 1.46, 1.74], [1.16, 7.25, 6.47], [9.04, 3.73, 4.74], [7.42, 9.77, 10.29], [1.56, 5.65, 8.53], [6.63, 1.01, 7.38], [9.42, 4.2, 2.3], [2.74, 1.33, 9.06], [3.18, 6.7, 4.46], [0.95, 7.83, 0.95], [2.43, 4.64, 6.46], [3.36, 9.43, 8.68], [1.43, 4.53, 4.17], [3.7, 4.18, 9.48], [7.18, 4.18, 0.88], [9.89, 8.21, 9.88]], "Si": [[6.24, 1.35, 1.22], [2.42, 3.63, 5.09], [0.16, 2.82, 10.37], [8.76, 4.5, 0.9], [0.62, 8.15, 5.18], [6.25, 5.79, 6.55], [0.25, 9.01, 0.13], [2.32, 4.98, 9.79], [6.6, 8.58, 9.57], [5.43, 3.46, 4.66], [2.73, 10.55, 9.7], [4.4, 7.64, 5.06], [5.31, 1.38, 6.6], [8.38, 8.39, 4.43], [10.51, 1.06, 7.73], [0.45, 0.61, 1.99], [1.92, 6.02, 3.7], [9.01, 6.85, 9.78], [8.9, 2.67, 5.91], [9.03, 5.06, 7.33], [2.4, 7.14, 1.16], [5.82, 4.12, 1.78], [4.45, 9.31, 7.52], [1.21, 5.71, 6.98]]}}, "density": {"method": "The volume that VASP's r²SCAN+rVV10 gave after the learned potential's quench.", "known_error": "It was 4% from the measured density (root mean square) in 45 oxide glasses and dense films.", "g_per_cm3": 2.67}, "thermal_conductivity": {"method": "Calculated by the harmonic theory of Allen and Feldman, in r²SCAN+rVV10 without spin, by our plane-wave PAW DFT code. That relaxed the cell's atoms again at its volume, to 0.003 eV/Å, and found its force constants by perturbation theory, at 500 eV and Γ. They were interpolated to 4×4×4 wavevectors, with the long-ranged forces of the Born charges. A mode's diffusivity sums its couplings to the others by the heat flux, and we gave that sum's delta function a Gaussian's standard deviation of 1.5 meV, which is four spacings of the lower half of the modes. The modes have Bose–Einstein statistics, and the structure is frozen at every temperature. Anharmonicity, the long free paths of sound waves, any electrons' heat and a film's interfaces are left out.", "known_error": "It usually reads low, and it failed its check on films. For about 55 bulk oxide glasses at room temperature, it gave a median 0.8 of the measured value, and 0.65 to 1.1 for eight in ten. About a quarter of those were measured as diffusivities, which we multiplied by our own heat capacities. For 19 oxide and nitride films the median was 0.8 too, but that range was 0.5 to 1.6, and it predicted the changes between one laboratory's films no better than assuming none. In–Zn and In–Ga–Zn oxides read 0.45 to 0.75, and no oxide of Hf or Zr could be checked. Other temperatures are nearly unchecked, and the cold values can be much lower still, as Si₃N₄'s was at 100 K.", "at_300_k_w_per_m_k": 1.06, "along_x_y_and_z_at_300_k_w_per_m_k": [1.07, 1.07, 1.05], "by_temperature_w_per_m_k": {"100 K": 0.503, "150 K": 0.724, "200 K": 0.877, "250 K": 0.983, "300 K": 1.06, "400 K": 1.16, "500 K": 1.22, "600 K": 1.26}}, "dielectric_response": {"method": "Perturbation theory in r²SCAN+rVV10 by our DFT code, on a shifted 2×2×2 mesh, with the ions' part from the harmonic modes at Γ. One soft mode can dominate that part in a cell.", "known_error": "These weren't themselves checked against measurements. In 356 oxide cells both constants were a median 2% above those of a method in VASP, whose static constant erred by about 25% against measured oxides. That one was 1.6 to 1.8 times too high for five of nine films with much La or Zr, and only 0.4 to 0.6 of the four highest measured constants, those of Nb₂O₅, SrTa₂O₆, LaLuO₃ and a bismuth borate.", "electronic_dielectric_constant": 2.47, "static_dielectric_constant": 5.84, "mean_born_charges_e": {"Mg": 2.02, "O": -1.67, "Si": 3.16}}, "run_times": ["r²SCAN+rVV10 relaxation, perturbation theory with a field and Allen–Feldman sums in our DFT code (98 atoms): 437 s on 16 vCPUs (AMD EPYC)."]}